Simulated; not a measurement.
{"fragment": "HfCp2Cl2", "formula": "HfC10H10Cl2", "abbreviations": {"Cp": "cyclopentadienyl, C5H5"}, "face": "HfN(100)", "about": "Part of a network of reactions for the thermal atomic layer deposition of HfN on itself. The slab was cut from the crystal at rev-vdW-DF2's lattice (a = 4.529 Å), and is 6.9 Å thick, with its lowest 50% of atoms held and Hf and N outermost. In rev-vdW-DF2 it had the lowest surface energy of 6 endings with the film's own formula, of 6 low-index faces that aren't polar, each in its smallest cell. In rev-vdW-DF2's tests of this slab with Cl, CO and an adatom, a finer k-mesh than the energies' moved an energy of adsorption by up to 0.02 eV (1.1%), a wider cell (where the site was the same) by 0.01 eV (0.6%), and more held layers by 0.07 eV (3.0%), where the percentages are of those energies' mean size. Its low work function can bring the program's warning of density in the vacuum, but 7.5 Å more vacuum moved the energies of NH₃, NH₂ and Br by at most 0.001 eV (0.1% of their binding). Vibrations are taken on a rigid slab, so by the reduced mass the stretch of a bond to one of its N, other than H's, can be a quarter or more too low.", "method": "Plane-wave PAW DFT. rev-vdW-DF2 made the structures and vibrations, from starts that learned potentials proposed, and r²SCAN+rVV10, optB88-vdW and RPBE are single points on those structures. optB88-vdW is close kin to rev-vdW-DF2, so their agreement shows little, and RPBE has no dispersion, so it binds large fragments too weakly. A star marks what is adsorbed. Each fragment is alone in its cell on a clean face, where a film that grows is crowded and rough. Energies are electronic, with no zero-point energy unless they say so. The slab is Hf60N60, with its lowest 60 atoms held, in a cell of 1.54 nm² by 27.5 Å, with a dipole correction. Its k-mesh is 2×2 shifted for structures and 3×3 shifted for energies, which are extrapolated from a Gaussian smearing of 0.2 eV. Each energy had a search for lower electronic states. rev-vdW-DF2's also tested for a magnet, and the other methods have spin only where it found one. Free molecules and solids were relaxed in rev-vdW-DF2 too, in cells and meshes of their own, and each method has one cutoff for them and the slab. Atoms count as bonded within 1.22 times the sum of their covalent radii plus 0.1 Å, and hollows of different stacking aren't told apart. Wavenumbers are with the slab held still, so by the reduced mass the stretch of a bond to one of its atoms is too low, by up to about half where that atom is much the lighter.", "search": "The learned potential PET-MAD relaxed 112 starts, which were made by bringing the free molecule down onto the face, so a form that lies behind a barrier isn't among them. It then tried 96 changes to the lowest. Another learned potential relaxed 144 more starts. DFT relaxed 4 of the proposed structures. Its metal stayed off the slab. ", "known_errors": ["Against 9 binding energies of H, O and small molecules on Ru, Rh and Ir, derived from measurements, the mean absolute error was 0.33 eV (29% of the mean size) in rev-vdW-DF2, 0.49 (43%) in r²SCAN+rVV10, 0.33 (29%) in optB88-vdW and 0.29 (25%) in RPBE. In rev-vdW-DF2, all of them were too strong. RPBE's error is mostly that of NH₃ and two alkanes, which it binds too weakly or not at all. In rev-vdW-DF2, 7 differences between them of over 0.2 eV (0.61 on average) were 25% off, and 100% had the right sign. So rev-vdW-DF2 missed our pass mark (0.2 eV and 25%, with differences under 50% off and 85% right in sign). Trends between faces are barely tested. No measured case had a halogen, a precursor or a large ligand, or was on Mo or a compound.", "In all 26 whole reactions that were checked against tabulated enthalpies (of metal halides, carbonyls and RuO₄), all four methods put the way from the gaseous precursor to the film too far uphill, by a mean 1.6 to 1.9 eV a molecule (47% to 57% of the mean size). Their spread doesn't show this error, and how it's shared among the steps is unknown.", "A random 75 early fragments were searched again, about three times as hard and from another seed. In rev-vdW-DF2 that found a state over 0.1 eV lower (3% of a mean formation energy) in 6 of them, by at most 0.8 eV. The larger ones among them had had about 50 to 65 starts on PET-MAD, where later ones have 112."], "adsorption_energy_eV": {"reaction": "HfCp2Cl2(g) → HfCp2Cl2*", "rev-vdW-DF2": -1.76, "r²SCAN+rVV10": -2.26, "optB88-vdW": -2.0, "RPBE": -0.6, "range": "1.66 eV, 100% of their mean size (0.50 eV without RPBE)", "signs": "agree"}, "formation_energy_eV": {"reaction": "Hf(solid) + 10 CH4(g) + 2 HCl(g) → HfCp2Cl2* + 16 H2(g)", "rev-vdW-DF2": 4.97, "r²SCAN+rVV10": 5.55, "optB88-vdW": 4.5, "RPBE": 7.87, "range": "3.37 eV, 59% of their mean size (1.05 eV without RPBE)", "signs": "agree"}, "desorption": {"about": "Whole, by detailed balance with an ideal gas, assuming that every collision sticks with no barrier, on 15 sites a nm². It may react sooner. The adsorbate's atoms vibrate harmonically on a rigid slab, with imaginary modes and those under 50 cm⁻¹ raised to that, which understates the entropy of what is loosely bound.", "°C": [200, 300, 400], "rev-vdW-DF2_zero_point_change_on_adsorbing_eV": -0.04, "free_energy_of_adsorption_at_10_Pa_eV": {"rev-vdW-DF2": [-0.43, -0.16, 0.11], "r²SCAN+rVV10": [-0.93, -0.66, -0.39], "optB88-vdW": [-0.67, -0.39, -0.13], "RPBE": [0.73, 1.0, 1.26]}, "log10_rate_constant_per_s": {"rev-vdW-DF2": [-0.9, 2.2, 4.4], "r²SCAN+rVV10": [-6.3, -2.2, 0.6], "optB88-vdW": [-3.5, 0.1, 2.6], "RPBE": [11.3, 12.3, 13.0], "range": [17.6, 14.5, 12.4], "range_without_RPBE": [5.4, 4.4, 3.8]}}, "in_rev-vdW-DF2": {"bonded": "Cl to 1 Hf (×2)", "bonds_to_the_slab_Å": {"Cl22–Hf(s)": [2.64], "Cl23–Hf(s)": [2.64]}, "own_bonds_Å": {"Hf1–C2": 2.43, "Hf1–C4": 2.51, "C2–C4": 1.43, "Hf1–C6": 2.53, "C4–C6": 1.41, "Hf1–C8": 2.46, "C6–C8": 1.42, "Hf1–C10": 2.41, "C2–C10": 1.43, "C8–C10": 1.43, "Hf1–C12": 2.44, "Hf1–C14": 2.51, "C12–C14": 1.43, "Hf1–C16": 2.52, "C14–C16": 1.41, "Hf1–C18": 2.46, "C16–C18": 1.42, "Hf1–C20": 2.42, "C12–C20": 1.43, "C18–C20": 1.43, "Hf1–Cl22": 2.58, "Hf1–Cl23": 2.58}, "bader_charge_e": -0.77, "bader_charges_e": {"Hf1": 1.9, "C2": -0.19, "C4": -0.14, "C6": -0.12, "C8": -0.18, "C10": -0.17, "C12": -0.18, "C14": -0.13, "C16": -0.12, "C18": -0.18, "C20": -0.16, "Cl22": -0.73, "Cl23": -0.73}, "work_function_eV": {"clean": 2.87, "with_it": 2.78}, "d_band_centre_of_the_bonded_atoms_when_clean_eV": 1.44, "moment_of_the_cell_μB": 0.92, "largest_move_of_a_slab_atom_Å": 0.1, "wavenumbers_cm-1": "28 33 41 43 46 60 61 88 119 133 149 163 173 238 245 271 280 288 290 296 322 583 591 593 600 726 731 743 750 769 797 816 824 825 832 835 838 866 890 985 992 994 999 1035 1040 1048 1057 1108 1110 1229 1245 1340 1344 1355 1360 1402 1415 1421 1424 3082 3096 3133 3136 3142 3145 3147 3153 3162 3171", "poses_and_their_eV_above_it_on_the_structures_mesh": [["Cl to 1 Hf (×2)", 0.0], ["C to 1 Hf; H to 1 Hf; Cl to 1 Hf (×2)", 0.07]], "structure_Å": "Hf1 0.00 0.00 4.34; C2 0.84 1.62 5.94; H3 1.91 1.74 6.10; C4 0.04 2.40 5.05; H5 0.41 3.15 4.35; C6 -1.30 2.00 5.18; H7 -2.14 2.37 4.60; C8 -1.37 0.95 6.15; H9 -2.27 0.44 6.49; C10 -0.04 0.74 6.63; H11 0.25 0.07 7.44; C12 -0.66 -2.32 4.73; H13 -1.68 -2.56 5.02; C14 -0.14 -2.32 3.41; H15 -0.75 -2.45 2.51; C16 1.23 -2.01 3.46; H17 1.89 -1.86 2.61; C18 1.60 -1.80 4.82; H19 2.60 -1.58 5.18; C20 0.43 -2.02 5.61; H21 0.38 -2.02 6.69; Cl22 -1.88 0.25 2.59; Cl23 1.57 1.07 2.59; Hf(s) -1.66 0.08 -0.04; Hf(s) 1.45 0.86 -0.04"}, "run_times": ["a search for a fragment's poses with the learned potential PET-MAD (143 atoms): 1,351 s on 16 vCPUs (AMD EPYC).", "relaxations with a learned potential, and not DFT (143 atoms): 30 s on one shared H100.", "rev-vdW-DF2 relaxation of a slab, 5 runs (120 to 143 atoms): 125 to 3,610 s each on 16 vCPUs (AMD EPYC, Intel Xeon).", "a run of the DFT code that needed more memory, 2 runs (120 to 143 atoms): 278 to 345 s each on 16 vCPUs (AMD EPYC).", "rev-vdW-DF2 single point on a slab, with a search for lower electronic states, 3 runs (120 to 143 atoms): 559 to 1,408 s each on 32 vCPUs (AMD EPYC, Intel Xeon).", "r²SCAN+rVV10 single point on a slab, with a search for lower electronic states (120 atoms): 994 s on 16 vCPUs (Intel Xeon).", "optB88-vdW single point on a slab, with a search for lower electronic states (120 atoms): 323 s on 16 vCPUs (Intel Xeon).", "RPBE single point on a slab, with a search for lower electronic states (120 atoms): 226 s on 16 vCPUs (Intel Xeon).", "rev-vdW-DF2 single point on a slab, with a search for lower electronic states (120 atoms): 122 s on 16 vCPUs (AMD EPYC).", "rev-vdW-DF2 force constants of an adsorbate by finite differences in the DFT code, 4 runs (143 atoms): 5,789 to 6,403 s each on 16 vCPUs (Intel Xeon).", "r²SCAN+rVV10 single point on a slab, with a search for lower electronic states (143 atoms): 886 s on 32 vCPUs (AMD EPYC).", "optB88-vdW single point on a slab, with a search for lower electronic states (143 atoms): 557 s on 32 vCPUs (AMD EPYC).", "RPBE single point on a slab, with a search for lower electronic states (143 atoms): 1,737 s on 32 vCPUs (Intel Xeon)."]}